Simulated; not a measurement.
{"formula": "Ca5Ag2Ga", "space_group": "I4/mcm", "property": "optical response and colour of a metal", "method": {"name": "r²SCAN", "program": "dft", "known_error": "In our tests on 21 metals, its reflectance near 633 nm missed the measured one by 4 percentage points in the median, but by 19 to 28 in copper, TiN and AuAl₂, and in an earlier test by 38 in VN."}, "notes": ["The spectrum is that of independent particles, without local fields or spin–orbit coupling. The free electrons' damping isn't calculated, but taken as 0.1 eV. The transitions between bands are smeared by 0.1 eV, and their lifetimes, which would smooth peaks and dips, are left out.", "A reflectance is a flat surface's at normal incidence, and the colour is that of its mirror reflection in daylight. They and ε are means over polarisations. The film is free-standing and has that mean ε, and the sunlight is AM1.5G. The sphere is far smaller than the wavelength, and a value for a range is a mean over photon energy.", "r²SCAN puts the filled d bands of Ag too high, so any transitions from them begin too low, in a true metal by some tenths of an eV.", "The lowest plasmon is taken as the first energy at which ε₁ rises through zero with an ε₂ under 2, or under 5 if that zero is sharp. The strongest peak of energy loss can lie far higher. Over 8 eV ε₁ often grazes zero, so the plasmon can be many eV wide, and another zero could have counted. Its energy hasn't been tested against measurement."], "structure": {"cell": {"a": 7.949, "c": 14.802}, "sites": [["Ca", "4c", 0, 0, 0], ["Ca", "16l", 0.1723, 0.6723, 0.1466], ["Ag", "8h", 0.377, 0.877, 0], ["Ga", "4a", 0, 0, 0.25]], "relaxed_in": "r²SCAN", "starting_structure": "a calculated one from the Alexandria database"}, "values": {"unscreened_plasma_energy_of_free_electrons_eV": 2.62, "polarisation_of_plasmon_and_onset": "none, as they are those of the mean ε", "lowest_plasmon_eV": 10.33, "interband_onset_eV": null, "reflectance_percent": {"450 nm": 67, "550 nm": 67, "633 nm": 68, "650 nm": 68}, "permittivity_at_633_nm": {"ε1": -9.9, "ε2": 10}, "interband_ε2": {"0.5 eV": 68, "0.75 eV": 47, "1 eV": 35, "1.25 eV": 27, "1.5 eV": 17, "2 eV": 9.5, "3 eV": 3.0, "5 eV": 3.7}, "plasmonic_quality_−ε1/ε2_at_633_nm": 1.0, "colour_CIELAB": {"L*": 86, "a*": 0, "b*": 0, "C*": 0}, "sunlight_absorbed_by_an_opaque_piece_percent": 31, "daylight_through_a_10_nm_film_percent": 42, "width_of_hyperbolic_range_eV": 0.0, "absorption_of_a_small_sphere_in_water_um2_per_um3": {"400 to 700 nm": 44, "700 to 1350 nm": 5.2}, "mean_interband_ε2_from_800_to_2500_nm": 37}, "ground_state": {"method": "r²SCAN", "program": "dft", "energy_above_hull_meV_per_atom": 0, "magnetic_order": "none"}, "notes_on_the_results": {"notes": ["The mean ε₁ first rises through zero at 4.07 eV, but with an ε₂ of 2.4 that is too damped to count as a plasmon. With such a loss a zero counts only if its width is under a fifth of its energy, and this one's width is 2.40 eV. The lowest zero that is sharp, or has little loss, is the plasmon at 10.33 eV.", "Up to 8 eV, the mean ε₂ of the transitions between bands has a local peak of 4.0 at 5.7 eV. It is already over 1 at 0.3 eV, the lowest energy that is looked at, so no onset is given. A clear window, in which it stays under 1 just above the plasmon, is looked for only where the plasmon lies under 5 eV.", "At 633 nm, depending on the polarisation, it reflects 69% across c and 65% along c, a contrast of 4 points.", "Between 0.5 and 5 eV, a small sphere of it in water absorbs with its most prominent peak at 3.23 eV, where its cross-section for each volume is 133 μm² per μm³ and ε is −2.9 + 2.2i. The sphere's plasmon needs ε₁ near −3.5 and a small ε₂.", "From 5.40 eV to 5.65 eV, ε₁ is negative for one polarisation and positive for another, and that is the widest of several such stretches. But to count as hyperbolic it has to be larger in size than ε₂ in both, and no such range is 0.05 eV wide. Within that stretch it comes nearest at 5.57 eV, where ε is 0.21 + 4.1i across c and −0.17 + 3.4i along c."]}, "run_times": {"this_property": ["r²SCAN single point with independent-particle optics (16 atoms, 147 k-points, 280 bands, k·p interpolation between the k-points): 2.8 min on 4 vCPUs (AMD EPYC)."]}}